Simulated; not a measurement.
{"formula": "K3Ce3HgSe8", "space_group": "C2/m", "property": "orbital make-up of the electronic states", "method": {"name": "r²SCAN+rVV10, with Löwdin's projections of the states", "program": "our DFT code", "known_error": "In our tests on 61 crystals, our DFT code and VASP agreed within 0.05 eV on a centre and 1 point on a share nine times in ten, but another choice of orbitals often changes a share by 10 to 60% of itself, and typically moves a centre by 0.1 eV, or by 0.3 for an early metal's d and 0.7 for a metal's p."}, "notes": ["Our DFT code projects the states on free atoms' orbitals, made orthogonal by Löwdin's method, and our own script averages over energy, so counts and shares are approximate.", "A shell's centre is the mean energy of the middle 80% of its filled states, over all its element's atoms, and its marks are the means around their 10% and 90% points. Its count includes its share of the bonds, so a formally empty shell has one too.", "Energies are from the Fermi level, and states are counted down to −12 eV, or −17 for K 3p, Ce 5d, Hg 5d and Se 4p. A shell may have gaps between its marks, so its centre is a mean and needn't be a level. Weight in a distant band can pull a mark far out, and the centre too.", "Densities of states are of both spins, and are converged to about 5%, except beside narrow peaks and in dips. Those at the Fermi level are averaged over about 0.1 eV, so beside a steep edge they take in its tail.", "The empty d shell of K isn't projected on, though those of Ca, Sr and Ba are. So the other atoms' figures take in part of that weight, and can read up to about a fifth higher than they would beside one of those three.", "Most metals' empty p shells aren't projected on, so their neighbours' counts and shares take in part of that weight.", "The d shell of Ce is wide enough to take in part of the neighbours' states, so its weight in the filled states and at the Fermi level can be too high.", "These states are calculated without spin–orbit coupling, which would split Ce 4f, Hg 5d and Se 4p.", "The remaining notes are on the crystal's structure and ground state.", "r²SCAN leaves the 4f electron of trivalent Ce at the Fermi level, which can make an insulator a metal. A partly filled 4f shell has several states in r²SCAN, and a calculation can end in one that is up to 0.1 eV per atom above the lowest.", "r²SCAN+rVV10 can give a metal moments that are too large, or that the real one lacks, and can choose the wrong order."], "caution": "The crystal's structure or ground state is in some doubt; see the notes after the results.", "values": {"filled_shells": {"K 3p": {"electrons_per_atom": 6.0, "centre_eV": -13.79, "lower_mark_eV": -13.9, "upper_mark_eV": -13.6}, "Ce 5d": {"electrons_per_atom": 2.0, "centre_eV": null, "lower_mark_eV": null, "upper_mark_eV": -1.5}, "Ce 4f": {"electrons_per_atom": 1.1, "centre_eV": -0.86, "lower_mark_eV": -2.0, "upper_mark_eV": 0.0}, "Hg 5d": {"electrons_per_atom": 9.9, "centre_eV": -6.53, "lower_mark_eV": -6.9, "upper_mark_eV": -6.0}, "Se 4p": {"electrons_per_atom": 4.7, "centre_eV": -2.03, "lower_mark_eV": -3.2, "upper_mark_eV": -0.9}}, "states_at_the_fermi_level_per_eV_per_atom": 0.74, "mean_states_per_eV_per_atom_in_ranges_from_the_fermi_level": {"−1.5 to 0 eV": 0.71, "−0.3 to 0 eV": 0.27, "0 to 0.3 eV": 0.22, "0 to 1.5 eV": 1.7}, "shares_at_the_fermi_level_percent": {"Ce 4f": 99}, "states_at_the_fermi_level_per_eV_per_atom_of_its_element": {"Ce 5d": 0.003, "Ce 4f": 3.69, "Hg 5d": 0.001, "Se 4p": 0.005}}, "structure": {"cell": {"a": 14.206, "b": 8.776, "c": 8.814, "beta": 121.29}, "sites": [["K", "2a", 0, 0, 0], ["K", "4e", 0.25, 0.25, 0], ["Ce", "2d", 0, 0.5, 0.5], ["Ce", "4f", 0.25, 0.25, 0.5], ["Hg", "2c", 0, 0, 0.5], ["Se", "4i", 0.2126, 0, 0.6921], ["Se", "4i", 0.2617, 0, 0.2874], ["Se", "8j", 0.0187, 0.2794, 0.281]], "relaxed_in": "r²SCAN+rVV10", "starting_structure": "a calculated one from the Alexandria database"}, "ground_state": {"method": "r²SCAN+rVV10", "program": "our DFT code", "energy_above_hull_meV_per_atom": 85, "magnetic_order": "ferromagnetic", "kind_of_order_is_decided_in_this_method": false}, "notes_on_the_results": {"notes": ["Part of Ce 5d lies far down, among the s bands, which pull its lower mark down to −11.5 eV, and can pull its centre too, which comes out at −3.34 eV, so neither is given as a value.", "Within 1.5 eV of the Fermi level the density of states, per eV and atom and averaged over about 0.1 eV, is highest (3.63) at +1.20 eV. It stays above half of that from +1.07 to +1.38 eV. Unaveraged, it is under 0.002, as in a gap or a very light band, from about +0.03 to +0.38 eV.", "The remaining notes are on the crystal's structure and ground state.", "The magnetic order is undecided, since the lowest states are too close to rank with confidence.", "The ground state's Fermi level lies less than 0.1 eV below a gap of about 0.4 eV, with 1 hole between them for every 15 atoms."]}, "run_times": {"this_property": ["Our DFT code, r²SCAN+rVV10 single point with density of states (15 atoms, 5×5×5 k-mesh, 9×9×9 k-mesh for the density of states, spin-polarised): 10 min on 16 vCPUs (Intel Xeon)."]}}